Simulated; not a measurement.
{"formula": "CsBi2", "space_group": "Fd-3m", "property": "sound speeds, the Debye temperature, and rough estimates of the thermal conductivity", "method": {"name": "Christoffel's equation for sound, starting from the crystal as relaxed in LAK", "program": "VASP 6.6.1", "run_in": "LAK", "by_quantity": ["Debye temperature, longitudinal speed of sound, transverse speed of sound: LAK, from the elastic constants"], "in_general": "The elastic constants, from strained cells in the ground state's own method, give the speeds and the Debye temperature. Cahill's model gives the conductivity of a glass, and Slack's formula a rough one for the crystal, with no scattering calculated and the anharmonicity guessed from Poisson's ratio. In our test on 51 measured crystals, with r²SCAN's elastic constants, Slack's was typically off by a factor of 2.6, either way. The ground state's own program gives the stresses. Our own scripts fit the elastic constants to them, and apply the published formulas."}, "structure": {"origin_choice": 2, "cell": {"a": 10.022}, "sites": [["Cs", "8a", 0.125, 0.125, 0.125], ["Bi", "16d", 0.5, 0.5, 0.5]], "relaxed_in": "LAK", "starting_structure": "a calculated one from the Materials Project"}, "values": {"longitudinal_sound_speed_of_a_polycrystal_in_km/s": 2.28, "shear_sound_speed_of_a_polycrystal_in_km/s": 1.14, "Debye_mean_of_the_sound_speeds_in_km/s": 1.27, "highest_sound_speed_in_any_direction_in_km/s": 2.38, "lowest_sound_speed_in_any_direction_in_km/s": 1.06, "acoustic_impedance_of_a_polycrystal_in_MRayl": 16.6, "Debye_temperature_from_the_elastic_constants_in_K": 109, "least_lattice_thermal_conductivity_at_300_K_by_Cahill's_model_in_W/(m_K)": 0.21, "lattice_thermal_conductivity_at_300_K_by_Slack's_formula_in_W/(m_K)": null}, "notes_on_the_results": {"notes": ["Sound, from the elastic constants by VASP's LAK: in a polycrystal 2.28 km/s lengthwise and 1.14 in shear, from a bulk modulus of 25.4 GPa, a shear modulus of 9.4 GPa and a density of 7.27 g/cm³. Its acoustic impedance is 16.6 MRayl.", "The three waves' speeds in km/s are 2.38, 1.06 and 1.06 along a. Over all directions they range from 1.06 to 2.38.", "Debye temperature: 109 K, from a mean speed of 1.27 km/s, which is over the single crystal's directions and weights the slowest waves most.", "Cahill's model gives 0.21 W/(m K) at 300 K for the conductivity that its lattice would have as a glass, which is roughly the least that it could have.", "In LAK it is a metal, whose electrons carry and scatter heat, so Slack's estimate is left out."]}, "run_times": {"this_calculation": ["The learned potential PET-OMat, finite-difference Hessian to precondition DFT's relaxation, 2 runs (6 atoms): 7 s each on 4 vCPUs (Intel Xeon).", "VASP, LAK relaxation in a fixed cell for the elastic constants, 2 runs (6 atoms, 10×10×10 k-mesh): 6.7 min (2 steps) and 10 min (3 steps) on 32 vCPUs (AMD EPYC).", "Together these used 8.9 vCPU-hours."]}}